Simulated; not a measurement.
{"material": "amorphous Si₅₁La₄₉ oxide", "family": "silicate, aluminate and oxynitride glasses", "design": {"Al": 0, "Mg": 0, "Sr": 0, "La": 49, "Y": 0, "Sc": 0, "Ta": 0, "Ti": 0, "nitrogen": 0}, "nominal_atomic_percent": {"Si": 18.51, "La": 17.79, "O": 63.7}, "method": "A learned potential (a NEP fitted to r²SCAN) cooled 16 melts of about 400 atoms from 3710 K at 7 K/ps in LAMMPS. Anions were kept from pairing in the melts, and any percentage of N in the name is of the anions. The densities and neighbours are the potential's, at 300 K, over the 16 that stayed amorphous. The mean coordination counts the anions around a cation, which lie within 3.2 Å of La and 2.1 Å of Si. The neighbours are counted in the same way. The rest are means over small cells, which the potential quenched faster. r²SCAN in the DFT code relaxed the atoms without spin, in a cell whose volume the potential had set, and HSE06 was run on the result. A gap lies between a cell's highest filled and lowest empty levels at Γ, so tail and defect states count. The formation energy is from the elements' crystals and O₂ and N₂ molecules, with no correction. The quench is many orders of magnitude faster than any real melt's, and the glass has no hydrogen or pores, so a deposited film may be denser or lighter. This composition may crystallise or unmix when it is really melted.", "check_against_measurements": {"summary": "This method's density was compared with 56 measurements on bulk silicate, aluminate and oxynitride glasses, of which 23 were new after the potential's last refit. It was 4% low on average and 11% low at worst, in the only glass with Ta, and a change between two glasses was off by 3.7% (root mean square). Only one glass had Ti, and every one with nitrogen also had Mg, Sr, Sc, Y or La. The number density is the same quantity over the known mean mass, so it has the same errors. No deposited film was compared, and nor was any gap, formation energy or coordination number.", "properties": {"density": {"bar": "met", "least_change_taken_as_resolved": "8%"}, "number density": {"bar": "met", "least_change_taken_as_resolved": "8%"}}}, "density_g_per_cm3": {"mean": 4.487, "standard_error": 0.009}, "atoms_per_nm3": {"mean": 67.385, "standard_error": 0.119}, "mean_coordination": {"mean": 5.614, "standard_error": 0.011}, "formation_energy_ev_per_atom": {"mean": -3.355, "standard_error": 0.005}, "r2scan_gap_ev": {"mean": 4.541, "standard_error": 0.053}, "hse06_gap_ev": {"mean": 5.817, "standard_error": 0.046}, "each_glass_density_g_per_cm3": [4.448, 4.479, 4.504, 4.474, 4.476, 4.449, 4.513, 4.566, 4.532, 4.481, 4.429, 4.501, 4.469, 4.464, 4.516, 4.49], "neighbours": {"La": {"O": {"number": 7.292, "distance_angstrom": 2.571}}, "Si": {"O": {"number": 4.002, "distance_angstrom": 1.636}}}, "small_cells": {"asked": 6, "relaxed": 6, "with_hse06": 6, "whose_relaxation_ended_early": 0, "with_crystalline_order": 0}, "run_times": ["a learned potential's quench at 7 K/ps in LAMMPS, 4 melts to a run, 4 runs (397 to 402 atoms): 3,229 to 3,455 s each on 4 vCPUs (AMD EPYC).", "a learned potential's quench of 6 small cells in LAMMPS (80 atoms): 234 s on 4 vCPUs (AMD EPYC).", "r²SCAN relaxation, 6 runs (77 to 80 atoms): 38 to 148 s each on 16 vCPUs (AMD EPYC, Intel Xeon).", "r²SCAN single point, 6 runs (77 to 80 atoms): 7 to 13 s each on 16 vCPUs (AMD EPYC, Intel Xeon).", "HSE06 single point, 6 runs (77 to 80 atoms): 14 to 36 s each on 16 vCPUs (Intel Xeon)."]}